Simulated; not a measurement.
{"property": "capture of carriers at a defect's level", "host": "quartz-type GeO₂", "formula": "GeO2", "space_group": "P3_121", "defect": "N on a site of O", "symbol": "N_O", "level": "(+2/+1)", "method": "Every value is calculated by DFT, and not measured, in our plane-wave PAW DFT code. Each is under its method's name: the screened hybrid HSE06; DD-r²SCAN, which is r²SCAN with a share of 1/ε∞ = 0.339 of unscreened exact exchange; the middle-range hybrid HISS; or plain r²SCAN, whose gap is too narrow. The cell has 126 sites, on r²SCAN's lattice, with one mean-value k-point and smooth cutoffs centred on 510 eV (HSE06 and HISS) and 540 eV (DD-r²SCAN and r²SCAN). Each charge's start came from a search of many sites, shapes and spins in r²SCAN and HSE06, on an earlier build. HSE06 relaxed those starts. To find two states that a downhill path joins, one charge's structure is then given the other charge and relaxed. Each method relaxed both states at those spins, and followed each along the line through the minima, with closed shells kept unpolarised. Lower electronic states were searched for at both minima's structures, and not at the other points. The points take a looser SCF tolerance than the default, which moved a test's energy by under 0.2 meV. Where the carrier leaves its orbital on the defect, the difference of the two curves is extended as a straight line. Levels have Kumagai and Oba's correction (Phys. Rev. B 89, 195205), and count from that method's own band edges. The ions beyond the cell are added, as a second vibration that a point charge displaces, to the relaxation energies, Huang–Rhys factors, light, barriers and cross-sections. Cross-sections follow Alkauskas, Yan and Van de Walle (Phys. Rev. B 90, 075202), on each method's anharmonic curves. All take HSE06's electron–phonon coupling with the bands within 26 meV of the edge, uncorrected for the cell's charge, and a point charge's Sommerfeld factor at HSE06's harmonic mean mass. That analysis is by our own code. There is no spin–orbit coupling, dispersion term, vibrational entropy or narrowing of the gap by vibrations.", "lab_check": {"result": "This kind missed most of the marks that were set before it was compared with measurements. Only its levels passed. The figures are HSE06's, mostly for Si, Ge and GaN, and no gate oxide or silicon nitride was checked.", "levels": "Passed in HSE06 and DD-r²SCAN, and missed in the other two. 55 of 57 were found, and missed by 0.13 eV on average (10% of the gap), and by up to 0.67. DD-r²SCAN's missed by 0.13, HISS's by 0.18 and r²SCAN's by 0.28. Differences within a host missed by 0.14 eV, which is 90% of their mean size, though those over 0.2 eV had the right sign in 93% of pairs. The only three in oxides (Ga₂O₃ and ZnO) were all about 0.4 eV too shallow (34 to 71% of their depth). HSE06's gaps of GaN and AlN are 8% too narrow, and the other hybrids' 5 to 16% too wide. Oxides' gaps may be further off.", "relaxation_energies": "Missed. 20 were too large by 0.17 eV on average (53% of the measured mean), as an offset and not a factor, and the other hybrids' were larger still. In GaN about 0.07 eV of that comes from how the measured ones are defined. Changes within a host were good to 28%, and those over 0.1 eV had the right sign in 96% of pairs. Ten phonon energies were 37% too low, largely as they leave out the ions beyond the cell.", "light": "Missed. All 16 energies were too low, by 0.45 eV on average (17%; DD-r²SCAN's missed by 12% and HISS's by 11%) and by up to 1.3 in ZnO, though changes over 0.2 eV within a host all had the right sign. Ten widths in GaN were within 11% on average, but their order was unreliable.", "cross_sections": "Missed badly. 30 of 44 got a value. The 16 that release under three times their relaxation energy were off by a median factor of 10, and by up to 10⁵. The other 14 were off by a median factor of about 6,000, and by up to 10¹⁰ or more, nearly all too low, as were all 7 at attractive centres.", "barriers": "Missed. The cross-sections' own had a value for only 11, which missed by 0.02 eV on average, or as much as their size. Of the 16 classical barriers on the curves, 8 were under 0.1 eV, and the rest were 0.12 to 2.3 eV. So a high barrier or a small cross-section here doesn't show that the real capture is slow."}, "known_error": "A random sample, of 69 levels of 25 defects, was repeated in HSE06 in a cell about twice as large, at one k-point. In gaps over 2 eV the levels moved by 0.3% of the gap on average, the relaxation energies by 1.5% of their mean and the barriers by 5% of theirs. In narrower gaps those were 1.3%, 7% and 27%, the last mostly in a few cases. Cross-sections typically moved under twofold, but at worst by over 10⁵ (in Ge). By the later, fuller set of those repeats, about one in nine distances between the minima, and one in seven Huang–Rhys factors, moved by 10% or more. Searching 26 crossings in all coordinates changed their barriers by about 20% of their mean, and lowered 5 by over 0.1 eV. In a small cell, VASP's HSE06 repeated 172 sums of the two relaxation energies to 0.3% of their mean in the wider gaps, and to 0.5% in the narrower. In one more it ended in another electronic state, and was 55% higher. A barrier that rests on an extended curve is rough. Searching 61 defects again, with three times the random moves, found a lower state at 7 of their 183 stable charges (4%).", "definitions": "Q is the mass-weighted distance along the straight line from the higher charge's minimum (x = 0) to the lower's (x = 1). A charge's relaxation energy is its energy at the other's structure above its own minimum. Its phonon energy is from the cell's curvature along Q about that minimum, and its Huang–Rhys factor counts the phonons in its relaxation. A barrier on the curves is the least classical energy at which the two states meet, with the carrier at its band's edge. Tunnelling or a crossing off the line can make a real activation energy far lower, and a repulsive centre's field adds to it. Marcus's is (released − λ)²/4λ, for the mean relaxation energy λ, where the two are within twofold. A capture is inverted if it releases more than the final charge's relaxation energy. Light's energies are vertical ones, between the level and that band's edge. They're given where they lie in the gap and both charges keep the carrier on the defect, and don't show that it glows. A width is at half height, for a Gaussian. It takes one vibration along the line for all those in the cell, and so is narrower than they would give wherever soft and stiff ones both take part. A cross-section is for direct capture by many phonons alone, into one final structure, and is the coefficient over √(3kT/m), with the density-of-states mass. It leaves out capture through excited or hydrogen-like states, other vibrations, Auger capture and light, so a real one can be far larger. The carrier is taken to be in its band, though many oxides trap holes by themselves. A host's atom between the sites, with an empty site beside it, has sometimes just swung aside by about 1 Å, with its bonds whole. A small v is a vacancy.", "notes_with_values_in_HSE06_unless_they_name_another_method": ["Some of these results are doubtful; see the notes after them."], "band_gap_eV": {"HSE06": 5.58, "DD-r²SCAN": 7.82, "HISS": 6.91, "r²SCAN": 4.22}, "level_above_valence_band_eV": {"HSE06": 2.69, "DD-r²SCAN": 3.72, "HISS": 3.32, "r²SCAN": 1.73}, "distance_between_the_minima_u½Å": {"HSE06": 7.68, "DD-r²SCAN": 8.53, "HISS": 8.46, "r²SCAN": 7.56}, "longest_move_of_an_atom_Å": {"HSE06": 0.42, "DD-r²SCAN": 0.47, "HISS": 0.45, "r²SCAN": 0.41}, "part_of_each_relaxation_energy_from_ions_beyond_the_cell_eV": 0.29, "states": [{"charge": 2, "net_spin_μB": 1, "structure_in_HSE06": "One Ge lies between the sites, with 3 O at 1.70 to 1.92 Å and 1 N at 1.94 Å. One N lies between the sites, with 1 O at 1.30 Å and 2 Ge at 1.94 to 1.97 Å. A 2-fold site of O is empty, 1.81 Å from the Ge and 1.07 Å from the N. A 4-fold site of Ge is empty, 1.19 Å from the Ge and 1.18 Å from the N. The two empty sites are 1.74 Å apart. Those two atoms are 1.94 Å apart.", "relaxation_energy_eV": {"HSE06": 1.82, "DD-r²SCAN": 2.03, "HISS": 2.05, "r²SCAN": 1.6}, "phonon_energy_meV": {"HSE06": 20, "DD-r²SCAN": 21, "HISS": 21, "r²SCAN": 19}, "Huang_Rhys_factor": {"HSE06": 79.0, "DD-r²SCAN": 86.0, "HISS": 87.0, "r²SCAN": 71.0}}, {"charge": 1, "net_spin_μB": 2, "structure_in_HSE06": "One N lies between the sites, with 1 O at 1.30 Å and 2 Ge at 1.95 to 1.97 Å. A 2-fold site of O is empty, 1.44 Å from the N. Of the host's other atoms, these have drawn apart: O–Ge from 1.75 to 2.90 Å.", "relaxation_energy_eV": {"HSE06": 1.94, "DD-r²SCAN": 2.34, "HISS": 2.34, "r²SCAN": 1.74}, "phonon_energy_meV": {"HSE06": 16, "DD-r²SCAN": 15, "HISS": 15, "r²SCAN": 16}, "Huang_Rhys_factor": {"HSE06": 110.0, "DD-r²SCAN": 140.0, "HISS": 140.0, "r²SCAN": 96.0}}], "electron_capture": {"reaction": "N_O(+2) + e⁻ → N_O(+1)", "centre": "attractive", "energy_released_eV": {"HSE06": 2.9, "DD-r²SCAN": 4.1, "HISS": 3.59, "r²SCAN": 2.49}, "barrier_rests_on_an_extended_curve_in": "HSE06, DD-r²SCAN, HISS and r²SCAN", "barrier_on_the_curves_eV": {"HSE06": "0.1 to 0.3, by where the extension begins", "HISS": "0.2 to 0.4, by where the extension begins", "r²SCAN": "0.1 to 0.2, by where the extension begins"}, "Marcus's_barrier_eV": {"HSE06": 0.14, "DD-r²SCAN": 0.42, "HISS": 0.22, "r²SCAN": 0.1}, "emitted_light_eV": {"HSE06": 0.96, "DD-r²SCAN": 1.76, "HISS": 1.25, "r²SCAN": 0.75}, "its_width_at_0_K_eV": {"DD-r²SCAN": 0.5, "HISS": 0.49}, "absorbed_light_that_frees_the_carrier_eV": {"HSE06": 4.72, "DD-r²SCAN": 6.12, "HISS": 5.64, "r²SCAN": 4.09}, "no_cross_section": "The curves give none."}, "hole_capture": {"reaction": "N_O(+1) + h⁺ → N_O(+2)", "centre": "repulsive", "energy_released_eV": {"HSE06": 2.69, "DD-r²SCAN": 3.72, "HISS": 3.32, "r²SCAN": 1.73}, "barrier_on_the_curves_eV": {"r²SCAN": 0.0}, "Marcus's_barrier_eV": {"HSE06": 0.09, "DD-r²SCAN": 0.27, "HISS": 0.14, "r²SCAN": 0.0}, "emitted_light_eV": {"HSE06": 0.87, "DD-r²SCAN": 1.7, "HISS": 1.27, "r²SCAN": 0.13}, "its_width_at_0_K_eV": {"HSE06": 0.46, "DD-r²SCAN": 0.46, "HISS": 0.47}, "absorbed_light_that_frees_the_carrier_eV": {"HSE06": 4.63, "DD-r²SCAN": 6.06, "HISS": 5.67, "r²SCAN": 3.47}, "doubts_on_the_cross_section": "A point charge overstates the repulsion of so heavy or weakly screened a carrier.", "direct_multiphonon_cross_section_at_300_K_cm²": {"HSE06": "under 1e-24"}, "in_HSE06": {"coupling_eV_per_u½Å": 0.0024, "coupling_taken_at": "N_O(+1)", "Sommerfeld_factor_at_300_K": 2.2e-09}}, "agreement_between_methods": {"the_level_lies": {"in the gap's lower half": "HSE06, DD-r²SCAN, HISS and r²SCAN"}, "the_electron's_capture_is": {"inverted": "HSE06, DD-r²SCAN, HISS and r²SCAN"}, "the_hole's_capture_is": {"inverted": "HSE06, DD-r²SCAN, HISS and r²SCAN"}, "range_of_λ_among_the_hybrids_as_percent_of_its_mean": 15}, "atoms_in_HSE06": {"orbital_that_takes_the_carrier": "By Löwdin's projections at x = 0.5 and one k-point, which can make like atoms differ, it has 48% on Ge1 (mostly s), 10% on O4 (mostly p), 9% on N1 (mostly p), 7% on O2 (mostly p) and 5% on O3 (mostly p), and 1% on the half of the atoms that is furthest from the defect.", "bonds_and_near_distances_that_change_most_Å_from_+2_to_+1": ["O4–Ge1 1.921 → 2.544", "Ge5–O4 1.972 → 1.775", "Ge4–O4 1.905 → 1.764", "Ge3–O1 1.994 → 1.897", "Ge1–O3 1.711 → 1.760", "Ge1–O2 1.701 → 1.742"], "columns": "atom | place at x = 0, in Å from the defect's middle | move to x = 1, in Å | moments at x = 0 and 1, in μB | Bader charges likewise", "nearest_atoms": ["Ge1 | -0.13 0.20 1.09 | -0.04 0.17 -0.31 | 0.02 0.53 | 2.41 1.86", "N1 | -0.02 -0.20 -0.81 | -0.23 -0.12 -0.26 | 0.56 0.68 | -0.44 -0.43", "O1 | -1.14 -0.66 -1.31 | -0.17 -0.24 -0.27 | 0.34 0.33 | -0.68 -0.70", "O2 | -1.22 1.51 1.00 | -0.30 -0.03 -0.26 | 0.00 0.09 | -1.26 -1.27", "O3 | -0.79 -1.25 1.72 | 0.03 0.17 -0.12 | 0.01 0.09 | -1.26 -1.26", "Ge2 | 1.54 -0.57 -1.94 | -0.10 -0.07 -0.04 | 0.02 0.04 | 2.53 2.51", "O4 | 1.40 0.48 2.22 | 0.22 0.09 0.35 | 0.00 0.07 | -1.30 -1.31", "O5 | 2.93 -0.69 -0.95 | -0.17 0.01 0.06 | 0.00 0.02 | -1.32 -1.33", "Ge3 | -3.08 -0.45 -1.72 | -0.08 -0.08 -0.06 | 0.02 0.02 | 2.57 2.57", "Ge4 | 2.61 1.93 1.95 | 0.05 -0.02 0.14 | 0.00 0.02 | 2.56 2.59", "Ge5 | 1.68 -0.61 3.84 | 0.10 0.06 0.10 | 0.00 0.01 | 2.55 2.59"]}, "curves_in_HSE06": {"columns": "x | Q in u½Å | the cell's energy in eV above its own minimum, of N_O(+2) | of N_O(+1). Brackets mark a point that the curve leaves out, as one charge's electrons are changing their state there or before it, and a dash one that wasn't obtained.", "points": ["-0.72 | -5.56 | 2.648 | –", "-0.57 | -4.37 | 1.445 | –", "-0.40 | -3.11 | 0.638 | (2.769)", "-0.26 | -1.96 | 0.225 | (2.288)", "0.00 | 0.00 | 0.000 | (1.646)", "0.25 | 1.92 | 0.147 | 1.000", "0.50 | 3.84 | 0.499 | 0.454", "0.75 | 5.76 | 0.970 | 0.113", "1.00 | 7.68 | 1.527 | 0.000", "1.28 | 9.82 | 2.240 | 0.139", "1.58 | 12.11 | 3.142 | 0.603", "1.88 | 14.41 | 4.223 | 1.407", "2.18 | 16.78 | 5.569 | 2.608"]}, "host_crystal": {"primitive_cell_Å": ["4.9873 0.0000 0.0000", "-2.4936 4.3191 0.0000", "0.0000 0.0000 5.6746"], "supercell_matrix": [[0, 1, -2], [2, -1, 0], [-3, -2, 0]], "nearest_image_Å": 12.4, "means_over_directions_in_r²SCAN": {"optical_permittivity": 2.95, "static_permittivity": 5.92, "mean_longitudinal_optical_phonon_meV": 88}, "masses_of_one_band_and_valley_in_HSE06": {"electron": {"density_of_states": 0.41, "harmonic_mean": 0.41}, "hole": {"density_of_states": 10.0, "harmonic_mean": 4.3}}}, "notes_on_the_results": {"notes_with_values_in_HSE06_unless_they_name_another_method": ["In N_O(+2), N has left its site.", "The search for starts, in HSE06 or r²SCAN, met a state well under its own lowest N_O(+2), at this charge or another, in which the host had rearranged further or another defect had formed. That state wasn't taken as a start.", "This N_O(+1) lies 1.53 eV above the lowest that was found at that charge, and so is metastable. The level between the two charges' lowest states is at 1.16 eV from the valence band's edge.", "In N_O(+1), N has left its site.", "The search for starts, in HSE06 or r²SCAN, met a state well under its own lowest N_O(+1), at this charge or another, in which the host had rearranged further or another defect had formed. That state wasn't taken as a start.", "At the other charge's structure N_O(+1) has a lower electronic state than the one whose values are given: by 0.99 eV in HSE06 (net spin 0 μB), 1.39 eV in HISS (net spin 0 μB) and 0.79 eV in r²SCAN (net spin 0 μB).", "In HSE06 and r²SCAN the range of the electron's barrier includes an extension from a point at which two orbitals seem to mix, which tends to be too high.", "In HSE06 and r²SCAN the curves leave out one or more points at or between the minima, from where the energy or slope breaks from their trend, so barriers beyond that are less sure.", "In DD-r²SCAN and HISS an atom ended over 0.25 Å from its start, so the values are for another structure than HSE06's."]}, "run_times": ["HSE06 relaxation and search for lower electronic states in our DFT code, 4 runs (126 atoms): 21 to 42 s each on one H100.", "HSE06 in our DFT code: both charges' relaxations, the points of both curves, and the searches for lower electronic states (126 atoms): 166 s on one H100.", "HSE06 relaxation of the perfect supercell, and band edges in the primitive cell, in our DFT code (126 atoms): 12 s on one H100.", "HSE06 electron–phonon couplings with the band edges in our DFT code (126 atoms): 132 s on one H100.", "DD-r²SCAN in our DFT code: both charges' relaxations, the points of both curves, and the searches for lower electronic states (126 atoms): 262 s on one H100.", "DD-r²SCAN relaxation of the perfect supercell, and band edges in the primitive cell, in our DFT code (126 atoms): 15 s on one H100.", "HISS in our DFT code: both charges' relaxations, the points of both curves, and the searches for lower electronic states (126 atoms): 222 s on one H100.", "HISS relaxation of the perfect supercell, and band edges in the primitive cell, in our DFT code (126 atoms): 29 s on one H100.", "r²SCAN in our DFT code: both charges' relaxations, the points of both curves, and the searches for lower electronic states (126 atoms): 906 s on 32 vCPUs (AMD EPYC 9755).", "r²SCAN relaxation of the perfect supercell, and band edges in the primitive cell, in our DFT code (126 atoms): 13 s on 32 vCPUs (AMD EPYC)."]}